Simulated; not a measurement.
{"formula": "Cu2CdSiTeSe3", "space_group": "Cm", "property": "barrier to an ion's migration", "of": {"ion": "Cu", "charge": 1, "mechanism": "vacancy", "path": "the easiest"}, "method": {"name": "r²SCAN in a supercell, on paths from nudged elastic bands in the learned potential PET-MAD", "program": "The DFT code, with UPET 0.3.1 and ASE 3.30 for the paths", "known_error": "For vacancies of singly charged cations in eleven crystals in our tests, plain r²SCAN missed measured barriers by 0.1 eV on average, and at worst by 0.3 eV."}, "notes": ["The barrier is the least energy, above the lowest form of one isolated vacancy, at which the hops that were found join into an endless path. The energy to make the vacancy, its binding to other defects, and zero-point motion are left out.", "The supercell has 64 atoms and repeats every 11.7 Å, with the crystal's lattice held. The vacancy is made by removing Cu⁺, against a uniform background charge, so no polaron goes with it.", "The potential's own figures, the neighbours at the saddle and the size corrections come from structures that the learned potential PET-MAD relaxed and DFT didn't. The potential was trained on r²SCAN, and has no notion of charge.", "Each energy has its own size correction, for the strain between the defect and its periodic copies, which the potential finds in a cell of 320 atoms.", "The search follows a limited number of forms and hops, and can miss a lower path.", "Fixed settings of the search for hops, unless a run says otherwise: BFGS relaxes the defect's forms to 0.015 eV/Å or for 150 steps, whichever comes first. Each hop is first relaxed halfway along, in up to 5 of the roomiest ways past the atoms in between. Only hops that may bear on a barrier, and a few more, get a band, by one of those ways. Another way gets one only if its middle lies below that band's top, so a lower way can be missed. A band starts with 5 to 9 images between its ends, and has springs of 1 eV/Å² and the improved tangent. FIRE moves it to 0.3 eV/Å or for 25 steps, and then, with its top image climbing and looser limits for the others, to 0.04 eV/Å or for 80 steps. A band that passes a resting place is split there. A top image that hasn't settled is then moved on its own, by BFGS. A hop is given up if its ends relax to other places, if over 0.12 eV/Å is left on its top image, or if an atom jumps over 2.2 Å between images. In a larger cell BFGS relaxes each form and saddle to 0.01 eV/Å or for 110 steps, with a saddle kept from moving along its unstable mode, or along its band if none is found. It counts as lost there if its fastest atom's distance to one of its 4 nearest neighbours changes by over 0.3 Å. Any band still running 120 minutes into the search is stopped, and so is any relaxation at 180 minutes.", "Fixed settings of the denser bands in PET-MAD: up to 12 hops that still have no saddle, and may decide the easiest path or the barrier that was asked for, get such bands from two starts, and keep the lower. Those have 7 to 35 images between their ends, whatever number the run has set, and springs of 5 eV/Å². FIRE moves them whole for up to 250 steps, and only then do their top images climb, by BFGS. They are given up 220 minutes into the search, and in this potential the search's other two limits on time are 180 minutes longer than usual.", "Fixed settings of DFT's correction of a hop: it takes up to 10 quasi-Newton steps, which start from the potential's force constants and move no atom over 0.2 Å. They end once the next is predicted to change the energy by under 0.02 eV, or 0.06 after the last that is allowed, and that change is added. A saddle whose first forces reach 0.15 eV/Å (rms) is also tested by a step off it, if any step is left.", "The values leave out spin–orbit coupling.", "The remaining notes are on the crystal's structure and ground state.", "r²SCAN puts Cu's and Ag's filled d levels too high, so such a compound's gap is typically 0.6 to 1.1 eV too narrow, and can close."], "caution": "Some of these results are doubtful; see the notes after them.", "values": {"barrier_eV": 0.78, "path_crosses_the_crystal": "along [102]", "hops_calculated_in_DFT": [{"between": "two Cu sites", "length_Å": 5.57, "direction": "along ⟨102⟩", "saddle_above_the_lowest_form_eV": 0.78}], "neighbours_of_the_moving_ion": {"at_the_limiting_saddle": "1 Se at 2.33 Å and 1 Te at 2.46 Å", "nearest_other_atom_there": "Cd at 2.74 Å", "nearest_Se_there_had_they_not_moved": "2.17 Å", "nearest_Se_when_it_is_on_its_lattice_site": "3 at 2.43 Å"}, "size_correction_in_the_barrier_eV": -0.03, "by_the_learned_potential_alone": {"barrier_eV": 0.79, "energies_along_the_limiting_hop_without_size_correction_eV": [0.0, 0.15, 0.5, 0.82, 0.77, 0.72, 0.73, 0.74, 0.56, 0.17, 0.0], "limiting_hop_bows_by_Å": 0.8}}, "structure": {"cell": {"a": 8.287, "b": 8.237, "c": 6.878, "beta": 126.03}, "sites": [["Cu", "4b", 0, 0.2373, 0], ["Cd", "2a", 0.4943, 0, 0.4776], ["Si", "2a", 0.9767, 0, 0.4798], ["Te", "2a", 0.3524, 0, 0.7599], ["Se", "2a", 0.8913, 0, 0.7448], ["Se", "4b", 0.3576, 0.2779, 0.2237]], "relaxed_in": "r²SCAN", "starting_structure": "a calculated one from the Open Quantum Materials Database"}, "ground_state": {"method": "r²SCAN", "program": "dft", "energy_above_hull_meV_per_atom": 21, "magnetic_order": "none"}, "notes_on_the_results": {"notes": ["For the vacancy and the saddle, DFT's energy is that of a structure which the potential relaxed and DFT didn't, since DFT's forces on it were already small.", "On the potential's vacancy and saddle, r²SCAN found forces of 0.04 eV/Å (rms), for which the change from relaxing, under 0.02 eV, was only estimated.", "Of 6 candidate hops, the potential has a finished band for each. With no correction for the cell's size, it has the limiting hop's top at 0.82 eV. The lowest hops that this calculation left to the potential are one of 3.91 Å along b, with its top at 0.92 eV; one of 4.15 Å along a, at 0.97 eV; one of 4.33 Å along b, at 1.20 eV.", "The limiting hop has another hump, at 0.74 eV in the potential, which DFT didn't calculate, so the barrier may be higher.", "By the potential alone, on structures that it relaxed and with its size corrections, joining hops into one network in the (2 0 −1) plane takes 0.10 eV more than its own easiest path.", "Joining hops into one network in all three directions takes 0.88 eV, by a calculation that rests partly on structures which only the potential relaxed.", "In the supercell the potential has 0.82 eV for the saddle that limits its own easiest path, and on the same structures, with no atom moved, a second potential, PET-OMat, has 0.76 eV."]}, "run_times": {"this_property": ["The learned potential PET-MAD, relaxations and nudged elastic bands for a vacancy's hops, then single points of the smaller cell in PET-OMat (63 atoms, at least 6 paths, minima and saddles relaxed again with 319 atoms): 3.2 min on 16 vCPUs (Intel Xeon).", "The learned potential PET-MAD, finite-difference Hessian to precondition DFT's steps, 2 runs (63 atoms): 64 to 65 s each on 4 vCPUs (AMD EPYC).", "r²SCAN single point, 2 runs (63 atoms, 4 k-points, charged cell): 20 to 24 s each on 16 vCPUs (AMD EPYC).", "Together these used 72 vCPU-minutes."]}}